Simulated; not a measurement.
{"fragment": "cyclo[C(CH2CH3)(O)CCHCHCHCH]", "formula": "C8H9O", "face": "Mo(321)", "about": "Part of a network of reactions for the thermal atomic layer deposition of Mo on itself. The slab was cut from the crystal at rev-vdW-DF2's lattice (a = 3.149 Å), and is 8.2 Å thick, with its lowest 45% of atoms held. It has narrow (110) terraces, between close-packed steps. In rev-vdW-DF2's tests of this slab with Cl, CO and an adatom, a finer k-mesh than the energies' moved an energy of adsorption by up to 0.02 eV (0.9%), a wider cell (where the site was the same) by 0.010 eV (0.5%), and more held layers by 0.007 eV (0.4%), where the percentages are of those energies' mean size.", "method": "Plane-wave PAW DFT. rev-vdW-DF2 made the structures and vibrations, from starts that learned potentials proposed, and r²SCAN+rVV10, optB88-vdW and RPBE are single points on those structures. optB88-vdW is close kin to rev-vdW-DF2, so their agreement shows little, and RPBE has no dispersion, so it binds large fragments too weakly. A star marks what is adsorbed. Each fragment is alone in its cell on a clean face, where a film that grows is crowded and rough. Energies are electronic, with no zero-point energy unless they say so. The slab is Mo66, with its lowest 30 atoms held, in a cell of 1.11 nm² by 25 Å, with a dipole correction. Its k-mesh is 2×2 shifted for structures and 3×3 for energies, which are extrapolated from a Gaussian smearing of 0.2 eV. Each energy had a search for lower electronic states. rev-vdW-DF2's also tested for a magnet, and the other methods have spin only where it found one. Free molecules and solids were relaxed in rev-vdW-DF2 too, in cells and meshes of their own, and each method has one cutoff for them and the slab. Atoms count as bonded within 1.22 times the sum of their covalent radii plus 0.1 Å, and hollows of different stacking aren't told apart. Wavenumbers are with the slab held still, so by the reduced mass the stretch of a bond to one of its atoms is too low, by up to about half where that atom is much the lighter.", "search": "The learned potential PET-MAD relaxed 112 starts, which were made by docking it at random sites. It then tried 96 changes to the lowest. Another learned potential relaxed 144 more starts. DFT relaxed 5 of the proposed structures.", "known_errors": ["Against 9 binding energies of H, O and small molecules on Ru, Rh and Ir, derived from measurements, the mean absolute error was 0.33 eV (29% of the mean size) in rev-vdW-DF2, 0.49 (43%) in r²SCAN+rVV10, 0.33 (29%) in optB88-vdW and 0.29 (25%) in RPBE. In rev-vdW-DF2, all of them were too strong. RPBE's error is mostly that of NH₃ and two alkanes, which it binds too weakly or not at all. In rev-vdW-DF2, 7 differences between them of over 0.2 eV (0.61 on average) were 25% off, and 100% had the right sign. So rev-vdW-DF2 missed our pass mark (0.2 eV and 25%, with differences under 50% off and 85% right in sign). Trends between faces are barely tested. No measured case had a halogen, a precursor or a large ligand, or was on Mo or a compound.", "A random 75 early fragments were searched again, about three times as hard and from another seed. In rev-vdW-DF2 that found a state over 0.1 eV lower (3% of a mean formation energy) in 6 of them, by at most 0.8 eV. The larger ones among them had had about 50 to 65 starts on PET-MAD, where later ones have 112."], "first_starts_that_became_something_else_on_PET-MAD": {"CH3CH2C(O)CHCHCHCHC*": 11, "cyclo[C(CH2CH3)(O)CCCHCHCH]* + H*": 4, "CH3CH2C(O)CCHCHCHCH*": 4, "cyclo[C(CH2CH3)(O)CCHCHCCH]* + H*": 3, "others": 8}, "formation_energy_eV": {"reaction": "8 CH4(g) + H2O(g) → cyclo[C(CH2CH3)(O)CCHCHCHCH]* + 12.5 H2(g)", "rev-vdW-DF2": 5.05, "r²SCAN+rVV10": 5.75, "optB88-vdW": 5.11, "RPBE": 8.47, "range": "3.42 eV, 56% of their mean size (0.70 eV without RPBE)", "signs": "agree"}, "in_rev-vdW-DF2": {"bonded": "O to 3 Mo; C to 3 Mo; C to 2 Mo (×2); C to 1 Mo (×2)", "bonds_to_the_slab_Å": {"O9–Mo(s)": [2.09, 2.2, 2.2], "C10–Mo(s)": [2.29, 2.32, 2.48], "C11–Mo(s)": [2.32, 2.53], "C13–Mo(s)": [2.39], "C15–Mo(s)": [2.33], "C17–Mo(s)": [2.32, 2.45]}, "own_bonds_Å": {"C1–C5": 1.53, "C5–C8": 1.53, "C8–O9": 1.46, "C8–C10": 1.54, "C10–C11": 1.45, "C11–C13": 1.44, "C13–C15": 1.41, "C8–C17": 1.52, "C15–C17": 1.45}, "bader_charge_e": -1.83, "bader_charges_e": {"C1": 0.02, "C5": 0.04, "C8": 0.45, "O9": -1.13, "C10": -0.51, "C11": -0.24, "C13": -0.12, "C15": -0.13, "C17": -0.3}, "work_function_eV": {"clean": 4.45, "with_it": 3.79}, "d_band_centre_of_the_bonded_atoms_when_clean_eV": -0.19, "largest_move_of_a_slab_atom_Å": 0.24, "wavenumbers_cm-1": "88 91 136 161 186 219 241 257 284 339 368 412 447 500 522 552 598 612 724 757 771 832 850 872 903 930 943 955 999 1012 1056 1080 1097 1122 1150 1240 1269 1299 1305 1362 1376 1407 1419 1443 1446 2683 2724 2875 2926 2960 2991 3008 3080 3096", "poses_and_their_eV_above_it_on_the_structures_mesh": [["O to 3 Mo; C to 3 Mo; C to 2 Mo (×2); C to 1 Mo (×2)", 0.0], ["O to 3 Mo; C to 3 Mo; C to 2 Mo (×2); C to 1 Mo (×2)", 0.09], ["C to 1 Mo (×4); O to 2 Mo; C to 3 Mo; C to 2 Mo", 0.29], ["C to 1 Mo (×3); O to 3 Mo; C to 3 Mo; C to 2 Mo (×2); H to 1 Mo", 0.42], ["C to 1 Mo (×3); O to 3 Mo; C to 3 Mo (×2); C to 2 Mo", 0.64]], "structure_Å": "C1 0.00 0.00 3.23; H2 -0.23 0.78 2.48; H3 0.54 0.48 4.06; H4 -0.95 -0.38 3.62; C5 0.84 -1.12 2.62; H6 1.06 -1.90 3.37; H7 1.82 -0.73 2.28; C8 0.18 -1.81 1.43; O9 0.07 -0.86 0.33; C10 1.02 -2.92 0.76; C11 1.06 -4.15 1.52; H12 1.98 -4.80 1.50; C13 0.00 -4.49 2.42; H14 0.04 -5.42 3.00; C15 -1.15 -3.67 2.47; H16 -2.03 -3.98 3.03; C17 -1.18 -2.43 1.70; H18 -2.01 -1.72 1.97; Mo(s) -0.92 -1.62 -1.49; Mo(s) 0.06 0.98 -0.67; Mo(s) 2.04 -1.14 -0.62; Mo(s) 1.13 -3.49 -1.45; Mo(s) -0.86 -4.18 0.21; Mo(s) 1.12 -6.17 0.00; Mo(s) -2.95 -2.42 0.02"}, "run_times": ["a search for a fragment's poses with the learned potential PET-MAD (84 atoms): 1,316 s on 16 vCPUs (Intel Xeon).", "relaxations with a learned potential, and not DFT (84 atoms): 37 s on one shared H100.", "rev-vdW-DF2 relaxation of a slab, 6 runs (66 to 84 atoms): 29 to 369 s each on 16 vCPUs (AMD EPYC, Intel Xeon).", "rev-vdW-DF2 single point on a slab, with a search for lower electronic states, 3 runs (66 to 84 atoms): 16 to 763 s each on 16 vCPUs (AMD EPYC, Intel Xeon).", "r²SCAN+rVV10 single point on a slab, with a search for lower electronic states, 2 runs (66 to 84 atoms): 117 to 243 s each on 16 vCPUs (AMD EPYC, Intel Xeon).", "optB88-vdW single point on a slab, with a search for lower electronic states, 2 runs (66 to 84 atoms): 36 to 163 s each on 16 vCPUs (AMD EPYC, Intel Xeon).", "RPBE single point on a slab, with a search for lower electronic states, 2 runs (66 to 84 atoms): 34 to 64 s each on 16 vCPUs (AMD EPYC, Intel Xeon).", "rev-vdW-DF2 force constants of an adsorbate by finite differences in the DFT code, 3 runs (84 atoms): 611 to 809 s each on 16 vCPUs (AMD EPYC, Intel Xeon)."]}